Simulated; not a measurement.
{"formula": "CoGa4", "space_group": "R-3m", "property": "Bader charges", "method": {"name": "r²SCAN, with Bader's analysis of the density", "program": "our DFT code", "known_error": "In our tests on over 100 crystals, our DFT code's and VASP's mean charges of an element differed by 0.01 e in the median, and by about 0.3 e at most, in perchlorates, where our DFT code's match a calculation with all the electrons."}, "notes": ["Sites are numbered by element in the order of the structure's list, and are given only where an element's atoms differ by 0.05 e or more.", "A Bader charge is not an oxidation state: in a salt it's usually smaller, and in an alloy it also counts how the atoms share the space.", "Our own script averages the atoms' charges, and gives any maximum of the density on a bond between two like atoms of a non-metal or metalloid to those atoms.", "Electrons between the atoms, as in an electride, count as an atom's unless the density has a maximum there.", "The remaining notes are on the crystal's structure and ground state.", "r²SCAN puts the magnetic metals Cr, Fe and Co too low in energy beside many of their compounds, so one that has been made can seem unstable, most of all where that element is among its competing phases."], "values": {"mean_charges_e": {"Co": -0.6, "Ga": 0.15}, "charges_of_unlike_sites_e": {"Ga1": 0.01, "Ga2": 0.29}, "mean_basin_volumes_Å3": {"Co": 13.7, "Ga": 17.3}}, "structure": {"cell": {"a": 3.916, "c": 18.695}, "sites": [["Co", "3a", 0, 0, 0], ["Ga", "6c", 0, 0, 0.1285], ["Ga", "6c", 0, 0, 0.3743]], "relaxed_in": "r²SCAN", "starting_structure": "a calculated one from the Alexandria database"}, "ground_state": {"method": "r²SCAN", "program": "our DFT code", "energy_above_hull_meV_per_atom": 82, "magnetic_order": "none"}, "notes_on_the_results": {"notes": ["The remaining notes are on the crystal's structure and ground state.", "Another structure of this formula, one built by analogy with a form of MnGa₄, in space group Im-3m, lies 13 meV per atom below the crystal."]}, "run_times": {"this_property": ["Our DFT code, r²SCAN single point with Bader charges (5 atoms, 1,323 k-points): 17 s on 4 vCPUs (AMD EPYC)."]}}